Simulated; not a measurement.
{"formula": "Ba2ZnSi2O7", "space_group": "C2/c", "property": "the electronic and static permittivities, Born charges and optical vibrations at Γ", "method": {"name": "the dielectric response, starting from the crystal as relaxed in r²SCAN+D4", "program": "our DFT code", "run_in": "r²SCAN+D4", "as_run": ["Our DFT code calculated the response to a field by perturbation theory in r²SCAN, and the vibrations at Γ from displacements in r²SCAN+D4, for the relaxed crystal."], "by_quantity": ["birefringence: r²SCAN, of the electrons alone, at long wavelengths; in size", "electronic permittivity: r²SCAN", "refractive index: r²SCAN, of the electrons alone, at long wavelengths"], "in_general": "Perturbation theory gives the electronic permittivity and, except in most magnets, the Born charges. Where it can't take the ground state's functional, another stands in. Harmonic vibrations give the ions' part. Against measurements, r²SCAN's electronic permittivity was typically 5% off (HSE06's 2%), at worst 31% high or 66% low, and the top frequency 3%. Across 120 crystals, r²SCAN's static permittivity was typically 4% off below 20, and 21% above. Our DFT code gives the electrons' response and force constants. A repeat uses VASP. Our own scripts take slopes where runs give only forces or Berry phases, impose symmetry and sum rules, find the modes, and apply Gonze and Lee's formulas."}, "notes": ["Our DFT code calculated the response to a field by perturbation theory in r²SCAN, and the vibrations at Γ from displacements in r²SCAN+D4, for the relaxed crystal."], "values": {"electronic_permittivity": "3.0 (in r²SCAN)", "static_permittivity": 8.8, "refractive_index": "1.733 (in r²SCAN)", "birefringence": "0.024 (in r²SCAN)", "lowest_optical_vibration_at_Γ_in_cm⁻¹": 73, "highest_vibration_at_Γ_without_the_longitudinal_shift_in_cm⁻¹": 988, "highest_vibration_at_Γ_with_the_longitudinal_shift_in_cm⁻¹": 1055}, "structure": {"cell": {"a": 8.417, "b": 10.703, "c": 8.428, "beta": 111.2}, "sites": [["Ba", "8f", 0.226, 0.0427, 0.4735], ["Zn", "4e", 0, 0.7413, 0.25], ["Si", "8f", 0.1144, 0.2821, 0.1371], ["O", "4e", 0, 0.3338, 0.25], ["O", "8f", 0.0285, 0.3533, 0.9552], ["O", "8f", 0.1096, 0.1324, 0.1321], ["O", "8f", 0.1983, 0.1567, 0.7641]], "relaxed_in": "r²SCAN+D4", "starting_structure": "a measured one from the Crystallography Open Database"}, "notes_on_the_results": {"notes": ["Electronic permittivity ε∞, with the ions held: 3.00 along b, and from 2.97 to 3.05 in the plane of a and c, with a mean of 3.00. Well below the gap and above the vibrations, the mean gives a refractive index of 1.733, and the birefringence is 0.024.", "Born charges in e, as means over directions, with their range over an element's sites: Ba +2.67, Zn +2.04, Si +2.96, O −1.97 to −1.87.", "Static permittivity, with the ions free and the cell held: 7.45 along b, and from 9.44 to 9.65 in the plane of a and c, with a mean of 8.85. Of the 5.84 that the ions add to the mean, 1.25 comes from the vibration at 171 cm⁻¹ (kinetic energy 67% O and 20% Zn), 0.78 from that at 119 cm⁻¹ (43% Ba, 26% Zn, 20% O and 11% Si) and 0.71 from that at 190 cm⁻¹ (49% O, 22% Si, 14% Ba and 14% Zn). The lowest vibration that adds 0.1 or more is at 89 cm⁻¹ (90% Ba), and adds 0.11. The polar vibrations' mean frequency, weighted by what each adds and taken over inverse squares, is 165 cm⁻¹.", "Optical vibrations at Γ, without the longitudinal shift, run from 73 to 988 cm⁻¹, and number 69. The lowest one's kinetic energy is 43% O, 26% Zn and 21% Ba, and the highest one's 54% O and 46% Si. With the field that a long polar wave brings, the highest frequency in any direction is 1055 cm⁻¹."]}, "run_times": {"this_calculation": ["Our DFT code, r²SCAN+D4 finite-difference Γ-point phonons with their ground state (24 atoms, 30 k-points): 2.2 min on 16 vCPUs (AMD EPYC).", "Our DFT code, r²SCAN DFPT permittivity and Born charges with their ground state (24 atoms, 30 k-points, 30-point k-mesh for the density and further k-points of its own for the field's response): 22 s on 16 vCPUs (Intel Xeon).", "Together these used 42 vCPU-minutes."]}}